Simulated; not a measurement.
{"formula": "InTaCl6", "space_group": "R-3m", "property": "relaxed structure and formation energy", "method": {"name": "r²SCAN+rVV10", "program": "dft"}, "notes": ["The values with spin–orbit coupling rest on a further run, with no atom moved. All the others leave it out.", "The hull is built from a list of measured and predicted phases of these elements, in the same method. Most of those were relaxed by a learned potential and then loosely by DFT, which in a few left the potential's cell as it was.", "In our tests the cohesive energies of 22 transition metals missed by 0.4 eV per atom on average, and a compound carries its elements' errors in proportion.", "The formation energy is relative to fcc In, bcc Ta and Cl₂ molecules.", "The gap of a halide in r²SCAN+rVV10 is typically 25 to 35% too narrow, by our tests."], "values": {"formation_energy_eV_per_atom": -1.505, "energy_above_hull_meV_per_atom": 33, "cohesive_energy_eV_per_atom": 3.86, "band_gap_eV": 2.47, "gap_is_direct": false, "least_direct_gap_eV": 2.49, "density_g_per_cm3": 3.91, "volume_Å3_per_atom": 26.99, "magnetic_order": "none", "formation_energy_with_spin_orbit_eV_per_atom": -1.501, "band_gap_with_spin_orbit_eV": 2.39, "least_direct_gap_with_spin_orbit_eV": 2.43, "dimensions_of_bonding": 3, "is_polar": false, "nearest_neighbours_Å": {"Ta–Cl": 2.35, "In–Cl": 3.43}, "neighbours": {"In": "12 Cl (6 at 3.43 and 6 at 3.53 Å)", "Ta": "6 Cl at 2.35 Å [TaCl₆ octahedron]", "Cl": "1 Ta at 2.35 Å and 2 In at 3.43 and 3.53 Å"}, "lowest_mixture_of_other_formulas": [{"formula": "InCl3", "space_group": "C2/m", "share_of_atoms": 0.433, "formation_energy_eV_per_atom": -1.461, "structure_is_by_analogy": true}, {"formula": "InTa6Cl18", "space_group": "R-3", "share_of_atoms": 0.417, "formation_energy_eV_per_atom": -1.575, "structure_is_by_analogy": true}, {"formula": "TaCl5", "space_group": "C2/m", "share_of_atoms": 0.15, "formation_energy_eV_per_atom": -1.654, "structure_is_from": "the Materials Project"}], "energy_above_that_mixture_meV_per_atom": 33}, "structure": {"cell": {"a": 9.416, "c": 8.436}, "sites": [["In", "3a", 0, 0, 0], ["Ta", "3b", 0, 0, 0.5], ["Cl", "18h", 0.1171, 0.8829, 0.6629]], "relaxed_in": "r²SCAN+rVV10", "before_relaxation": {"source": "a calculated one from the Alexandria database", "space_group": "C2/m", "cell": {"a": 7.176, "b": 11.673, "c": 6.98, "beta": 105.49}, "sites": [["In", "2a", 0, 0, 0], ["Ta", "2d", 0, 0.5, 0.5], ["Cl", "4i", 0.2745, 0, 0.6929], ["Cl", "8j", 0.1835, 0.3559, 0.7088]]}}, "notes_on_the_results": {"notes": ["DFT reaches this structure both by itself and after a learned potential has taken the relaxation's first steps. No distortion of lower symmetry was looked for, except any that an order of spins or orbitals brings, so the crystal may be unstable against one.", "The crystal's relaxation began in space group C2/m with 8 atoms in the primitive cell, and ended within 0.03 Å of the higher symmetry of space group R-3m.", "Through its 12 Cl, In shares faces with 2 Ta, edges with 6 In, and corners with 6 Ta. Through its 6 Cl, Ta shares faces with 2 In, and corners with 6 In.", "The crystal's strongest bonds, judged by their lengths, formed layers before its relaxation, and now form a three-dimensional network. A bond that joins them, In–Cl, has shortened from 4.96 to 3.53 Å.", "Another structure of this formula, one built by analogy with a form of TlTaCl₆, in space group Cc, lies 24 meV per atom below the crystal. That structure has a formation energy of −1.529 eV per atom and 26.0 Å³ per atom, and is listed with 16 atoms in its primitive cell. On its own mesh of k-points, that structure's gap is 2.3 eV in r²SCAN+rVV10.", "No moments survive from a start with parallel spins.", "The band gap is indirect, from the zone-boundary point k = (0, 1, 0.5) to a point near k = (0.02, 0.3, 0.77). The least direct gap lies at the zone-boundary point k = (0, 1, 0.5). Here k is in the reciprocal axes of the conventional cell."], "on_the_method": {"known_error": "On compounds with a large volume per atom in our tests, it missed measured formation enthalpies by 0.06 eV per atom and volumes by 1.7% on average. Its competing phases and elements may have used any of our builds. Put on one zero, their energies agreed within 0.13 meV per atom in nine of ten, but about one magnetic run in fifty ended in another state."}}, "run_times": {"relaxation_and_ground_state": ["The learned potential PET-MAD, first guess at the structure, which DFT may not use (8 atoms): 11 s on 4 vCPUs (AMD EPYC).", "r²SCAN+rVV10 single point, 3 runs (8 atoms): from 4 s (36 k-points) to 13 s (40 k-points, spin-polarised) on 4 vCPUs, summing to 25 s.", "r²SCAN+rVV10 relaxation (8 atoms, 40 k-points, 8 steps): 10 s on 16 vCPUs (AMD EPYC).", "r²SCAN+rVV10 relaxation, 3 runs (8 atoms): from 14 s (36 k-points, 4 steps) to 27 s (192 k-points, 2 steps) on 4 vCPUs (Intel Xeon), summing to 59 s.", "r²SCAN+rVV10 relaxation (8 atoms, 3×3×3 k-mesh, 9 steps): 4 s on one H100 GPU.", "r²SCAN+rVV10 single point with band energies, 3 runs (8 atoms, 45 k-points): from 7 s (bands at 68 k-points) to 11 s (bands at 102 k-points) on 4 vCPUs (Intel Xeon 6975P-C), summing to 28 s.", "r²SCAN+rVV10+SOC single point with band energies (8 atoms, 36 k-points, bands at 12 k-points): 9 s on 4 vCPUs (AMD EPYC 9R45).", "Together these used 11 vCPU-minutes and 4 s of an H100."]}}